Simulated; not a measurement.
{"property": "migration barrier of a dopant or an impurity", "host": "InGaAs2", "host_structure": "ordered zinc-blende", "guest": "H", "defect": "interstitial H", "charge": 1, "unpaired_electrons": 0, "choice_of_charge": "A rough first look in r²SCAN tried the charges +1 and −1. This one was taken as the lowest of those over part of the gap. It needn't be the stable one at a given Fermi level.", "definition": "The highest point of the lowest path that was found on which the guest can travel without end in at least one direction, counted from the defect's lowest form (a form is a relaxed local minimum), at a fixed charge and spin. As for diffusion in equilibrium, the path needn't pass through that form, though a guest that starts there has to get out of it first. The guest may take a host atom's site while that atom stays beside it (within 3.3 Å for the lowest form, unless the path has a lower one, and about 4.7 Å on the way, or 0.3 Å more in the larger cell). It leaves out the energy to form the defect, and any trapping at others.", "method": "Plane-wave PAW DFT in our DFT code, on the host's r²SCAN lattice, with the supercell fixed and all atoms free. Forms were relaxed from many starts and joined by climbing-image elastic bands, in r²SCAN at 420 eV, in 64 sites with 2×2×2 k-points. The search then went on from its low forms and hops in 144 sites with one mean-value k-point. In all it took 92 relaxations and 44 bands in r²SCAN. r²SCAN's barrier is from single points on the deciding structures, at 520 eV with 2×2×2 k-points. HSE06's adds to each of those the change from r²SCAN to HSE06 in the 64-site cell, where both relaxed the forms and the bands. HSE06 had no search of its own. The barrier has no spin polarisation. Single points at 420 eV, with the searches' k-points, then tested the lowest form and the highest saddle against r²SCAN's triplet and, if that lay under 2.5 eV above, against a start with opposite spins. Warnings about magnetism can come from those. A charged cell has a uniform background, and no correction, which would nearly cancel in a barrier. There is no zero-point, thermal, spin–orbit or added dispersion term.", "known_errors": "Against measured barriers of interstitials, r²SCAN missed 13 in covalent semiconductors, mostly silicon, by 0.11 eV on average (at worst 0.75 too low); 5 of H, Li and He in TiO₂, SnO₂ and In₂O₃ by 0.42 eV on average (at worst 1.15 too low); and 10 loosely measured ones, most in nitrides, by 0.43 eV on average (at worst 1.15 too low). HSE06 did about as well. None was of a halogen or in HfO₂, ZrO₂ or Al₂O₃, and a measured barrier can include trapping or be along a harder direction. The search can miss a lower form or path. A second one, with other random starts and twice the effort, moved 3 of 97 barriers by over 0.1 eV. VASP, on the same structures, came within 0.02 eV of 18 r²SCAN barriers of closed-shell defects in hosts with a gap, on average, and 0.11 at worst.", "migration_barrier_eV": {"r2SCAN": 0.65, "HSE06": 0.71}, "r2SCAN_barrier_is_for_travel": "along [0 1 0]", "directions": {"about": "These are r²SCAN's as relaxed, and those by extent count from form A. Directions and planes are in the conventional cell, and stand for their equivalents, which together may span more dimensions than one path does. All but the lowest had a lighter search, and so are upper bounds.", "r2SCAN_barriers_by_extent_of_travel_eV": {"along [0 1 0]": 0.64, "within the (0 0 1) plane": 0.69, "in all three dimensions": 0.91}}, "path": {"about": "Structures and energies here are r²SCAN's as relaxed, before the final single points, and energies count from form A. A letter stands for all of a form's copies by symmetry, and a hop may be taken either way. Up to five of the lowest forms are listed, with those on the path. Other atoms than those named may lie well off their sites.", "forms": {"A": {"r2SCAN_energy_eV": 0.0, "is": "H between the sites. Nearest to the guest are 1 As at 1.54 Å and 1 Ga at 1.96 Å."}, "B": {"r2SCAN_energy_eV": 0.06, "is": "H between the sites. Nearest to the guest are 1 As at 1.53 Å and 1 In at 2.06 Å."}, "C": {"r2SCAN_energy_eV": 0.44, "is": "H between the sites. Nearest to the guest are 1 As at 1.53 Å."}}, "hops": [{"hop": 1, "between": ["A", "B"], "largest_moves": "H by 1.8 Å", "r2SCAN_energies_along_it_eV": [0.0, 0.12, 0.4, 0.25, 0.1, 0.06]}, {"hop": 2, "between": ["B", "B"], "largest_moves": "H by 1.8 Å", "r2SCAN_energies_along_it_eV": [0.06, 0.17, 0.64, 0.33, 0.1, 0.06], "is_the_highest": true}], "a_sequence_of_hops_that_repeats": [1, 2, 1], "at_the_highest_saddle": "Nearest to the guest are 2 As at 1.92 Å and 1 In at 2.06 Å."}, "r2SCAN_as_relaxed_by_sites_in_the_supercell_eV": {"64": 0.66, "144": 0.64, "64, for the larger cell's form and saddle": 0.65}, "structures": {"about": "The cells are the host's r²SCAN ones. The atoms are those within 4.5 Å of the guest, in Å from it, as r²SCAN relaxed them. The saddle needn't lie beside the lowest form.", "space_group": "P-4m2 (115)", "conventional_cell_ang": [[4.153, 0.0, 0.0], [0.0, 4.153, 0.0], [0.0, 0.0, 5.924]], "supercell_ang": [[12.458, 0.0, 11.847], [0.0, 12.458, 11.847], [0.0, -12.458, 11.847]], "lowest_form": ["H 0.00 0.00 0.00", "As -1.21 0.00 -0.95", "Ga 1.72 0.00 0.94", "Ga -3.07 0.00 0.69", "As 1.28 -2.11 2.05", "As 1.28 2.12 2.05", "In -0.84 2.18 -2.39", "In -0.84 -2.18 -2.39", "As 3.44 0.00 -0.75", "As -2.91 -2.08 2.02", "As -2.91 2.08 2.02", "In -0.84 -2.05 3.63", "In -0.84 2.06 3.63", "As -0.82 -4.16 -0.70", "As -0.82 4.16 -0.70", "Ga 1.28 -4.17 0.63", "Ga 1.28 4.18 0.63"], "highest_saddle": ["H 0.00 0.00 0.00", "As 0.00 -1.92 -0.03", "As 0.00 1.92 -0.03", "In 0.00 0.00 -2.06", "Ga -2.11 -2.05 1.33", "Ga 2.11 2.05 1.33", "Ga 2.11 -2.05 1.33", "Ga -2.11 2.05 1.33", "As -2.10 0.00 2.70", "As 2.10 0.00 2.70", "As -2.21 0.00 -3.35", "As 2.21 0.00 -3.35", "In 0.00 0.00 4.28", "In 0.00 -4.09 -1.69", "In 0.00 4.09 -1.69"]}, "warnings_in_any_run_including_those_set_aside": {"cutoff_below_recommended": "The cutoff of 420 eV is below the recommended 500 eV.", "neb_end_point": "The last end point is at least 0.416 eV higher than another geometry on the same side of the energy maximum, so the barrier from this end point is underestimated.", "lost_moment": "An atom or the cell lost its initial magnetic moment."}, "run_times": ["a first look at one charge, with several r²SCAN relaxations side by side, in our DFT code (65 atoms): 983 s on 16 vCPUs (AMD EPYC).", "a stretch of the search, which is many r²SCAN relaxations and elastic bands, in our DFT code, 5 runs (65 to 145 atoms): 2,815 to 6,649 s each on 16 vCPUs (AMD EPYC).", "r²SCAN single point, in our DFT code, 2 runs (65 atoms): 84 to 88 s each on 16 vCPUs (AMD EPYC).", "r²SCAN single point, at the higher cutoff and on the finer mesh, in our DFT code, 4 runs (145 atoms): 296 to 374 s each on 16 vCPUs (AMD EPYC).", "relaxations in r²SCAN and then in HSE06, in our DFT code, 2 runs (65 atoms): 423 to 468 s each on 16 vCPUs (AMD EPYC).", "elastic bands in r²SCAN and then in HSE06, with their ends' relaxations, in our DFT code, 2 runs (65 atoms): 1,913 to 1,989 s each on 16 vCPUs (AMD EPYC).", "HSE06 single point, in our DFT code (65 atoms): 369 s on 16 vCPUs (AMD EPYC).", "r²SCAN single points that test a closed shell against spin-polarised states, in our DFT code (145 atoms): 654 s on 16 vCPUs (AMD EPYC).", "r²SCAN and HSE06 single points that test a closed shell against spin-polarised states, in our DFT code, 2 runs (65 atoms): 1,872 to 2,022 s each on 16 vCPUs (AMD EPYC)."]}